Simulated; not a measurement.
{"formula": "Ca2YCu2Al7", "space_group": "R-3m", "property": "relaxed structure and formation energy", "method": {"name": "r²SCAN", "program": "dft", "known_error": "On alloys and other crystals with few anions or none in our tests, it missed measured formation enthalpies by 0.05 eV per atom and volumes by 1.5% on average. Its competing phases and elements may have used any of our builds. Put on one zero, their energies agreed within 0.13 meV per atom in nine of ten, but about one magnetic run in fifty ended in another state."}, "notes": ["A learned potential took the relaxation's first steps, and DFT finished it. No distortion of lower symmetry was looked for, except any that an order of spins or orbitals brings, so the crystal may be unstable against one.", "The hull is built from a list of measured and predicted phases of these elements, in the same method. Most of those were relaxed by a learned potential and then loosely by DFT, which in a few left the potential's cell as it was.", "In our tests the cohesive energies of 22 transition metals missed by 0.4 eV per atom on average, and a compound carries its elements' errors in proportion.", "The states at the Fermi level are averaged over about 0.1 eV.", "A label such as Al1 counts that element's sites, in the structure's order.", "The formation energy is relative to fcc Ca, hcp Y (ferromagnetic in r²SCAN, unlike the real metal; the moments lower that metal by about 40 meV per Y atom), fcc Cu and fcc Al.", "Our list of phases has no other structure of this formula, so none was compared."], "structure": {"cell": {"a": 5.507, "c": 25.685}, "sites": [["Ca", "6c", 0, 0, 0.1426], ["Y", "3a", 0, 0, 0], ["Cu", "6c", 0, 0, 0.335], ["Al", "3b", 0, 0, 0.5], ["Al", "18h", 0.1649, 0.8351, 0.2568]], "relaxed_in": "r²SCAN", "before_relaxation": {"source": "a calculated one from the Open Quantum Materials Database", "space_group": "R-3m", "cell": {"a": 5.542, "c": 25.662}, "sites": [["Ca", "6c", 0, 0, 0.1427], ["Y", "3a", 0, 0, 0], ["Cu", "6c", 0, 0, 0.3349], ["Al", "3b", 0, 0, 0.5], ["Al", "18h", 0.1647, 0.8353, 0.2561]]}}, "values": {"formation_energy_eV_per_atom": -0.406, "energy_above_hull_meV_per_atom": 17, "cohesive_energy_eV_per_atom": 3.84, "band_gap_eV": 0.0, "states_at_fermi_level_per_eV_per_atom": 0.36, "unenhanced_sommerfeld_coefficient_mJ_per_K2_per_mol_of_atoms": 0.85, "density_g_per_cm3": 3.58, "volume_Å3_per_atom": 18.74, "magnetic_order": "none", "dimensions_of_bonding": 3, "is_polar": false, "nearest_neighbours_Å": {"Cu–Al": 2.51, "Al–Al": 2.72, "Y–Cu": 3.18, "Ca–Al": 3.23}, "neighbours": {"Ca": "12 Al (6 at 3.23, 3 at 3.24 and 3 at 3.33 Å), 3 Ca at 3.41 Å and 1 Y at 3.66 Å", "Y": "6 Cu at 3.18 Å, 12 Al at 3.38 Å and 2 Ca at 3.66 Å", "Cu": "6 Al (3 at 2.51 and 3 at 2.55 Å), 3 Y at 3.18 Å and 3 Cu at 3.18 Å", "Al1": "6 Al at 2.82 Å and 6 Ca at 3.24 Å [icosahedron]", "Al2": "2 Cu at 2.51 and 2.55 Å, 5 Al (2 at 2.72, 2 at 2.78 and 1 at 2.82 Å), 3 Ca (2 at 3.23 and 1 at 3.33 Å) and 2 Y at 3.38 Å [icosahedron]"}, "lowest_mixture_of_other_formulas": [{"formula": "CaAl2", "space_group": "Fd-3m", "share_of_atoms": 0.5, "formation_energy_eV_per_atom": -0.363, "structure_is_from": "the Materials Project"}, {"formula": "YCu2Al3", "space_group": "P6/mmm", "share_of_atoms": 0.5, "formation_energy_eV_per_atom": -0.483, "structure_is_by_analogy": true}], "energy_above_that_mixture_meV_per_atom": 17}, "notes_on_the_results": {"notes": ["No moments survive from a start with parallel spins."]}, "run_times": {"relaxation_and_ground_state": ["The learned potential PET-MAD, first guess at the structure, which DFT may not use (12 atoms): 12 s on 4 vCPUs (Intel Xeon).", "r²SCAN single point, 4 runs (12 atoms): from 10 s (196 k-points, light settings) to 21 s (49 k-points, spin-polarised) on 4 vCPUs, summing to 66 s.", "r²SCAN relaxation, 2 runs (12 atoms, 4 steps): 10 s (196 k-points) and 12 s (500 k-points) on 16 vCPUs (AMD EPYC).", "r²SCAN single point with band energies (12 atoms, 196 k-points, bands at 150 k-points): 14 s on 16 vCPUs (AMD EPYC).", "Together these used 15 vCPU-minutes."]}}